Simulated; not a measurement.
{"title": "A matched pair for the selective deposition of HfO₂: HfCp(NMe₂)₃, with no inhibitor, on Cu(111) and on La₂O₃", "precursor": "HfCp(NMe₂)₃ [(cyclopentadienyl)tris(dimethylamido)hafnium]", "series": ["Selective deposition: each precursor, with no inhibitor, on two surfaces. The first is bare Cu(111), and the second is hydroxylated hexagonal La₂O₃(0001), with 10.0 OH per nm²", "Selective deposition: HfCp(NMe₂)₃ [(cyclopentadienyl)tris(dimethylamido)hafnium], with no inhibitor, on two surfaces. The first is bare Cu(111), and the second is each member in turn"], "method": "Plane-wave PAW DFT, on periodic slabs. Learned potentials quenched any glass and proposed the poses and paths, and r²SCAN+rVV10 refined the lowest, so it gives the structures, bond lengths and charges. The other functionals' energies are single points on those structures, with hybrids only where the slab has a gap. A lower pose or path may exist, and only a few sorts of first reaction were searched.", "known_errors": "Such calculations failed our test of whether they predict a measured selectivity. A kinetic rule, which we fixed beforehand, turned their energies into a call of growth on one surface, on the other, or with no selectivity. It was right for 22 of 50 published cases (44%), where always saying “no selectivity” is right for 25. Of the 25 selective cases it got 6 and had 3 backwards, and it called 9 of the other 25 selective. Where all the functionals agreed it was right for 19 of 38. On 24 further cases it got 11, as does that same guess. This tests the slabs, the energies and that rule together, and says nothing of any one energy's accuracy. The simpler comparisons of rates that are given here weren't tested themselves, and neither they nor the methods' agreement should be read as a forecast of whether or where a film grows. Each surface is one small, ideal patch, which is taken to stay as it is. A rate is that of the most reactive site that was found, however scarce, so a face with few such sites can seem as reactive as one with many. Steps, grain boundaries, dirt, later reactions, the precursor's decomposition in the gas and the growth of nuclei are left out, so a ratio of first steps' rates isn't a film's selectivity. This method's transition states missed our check against measurements: r²SCAN+rVV10 put 18 of 19, mostly of small molecules on silicon and metals, lower against the gas than experiments do, and was off by 0.38 eV on average (76% of their mean size, or 3.7 decades in a rate at 250 °C), and rev-vdW-DF2 by 0.30 eV (59%). A second check judged r²SCAN+rVV10's mean errors by pass marks that we fixed beforehand. Its measurements are mostly of small molecules, and its desorptions mostly of weakly bound ones, near 200 K. The 55 free-energy barriers to desorption from metals were 22% off, mostly too high, which passes, but is no better than guessing one value for all (rev-vdW-DF2 was 30% off, mostly too low, and misses). Without Au and Ag r²SCAN+rVV10's error is 32%, which would miss. The 31 on bare oxides and graphite were 18% off, which passes (rev-vdW-DF2 was 29% off, and misses). The 20 prefactors of desorption were 1.5 decades off, mostly too high, which only just passes, but is no better than guessing one value for all. The 16 free-energy barriers to a first reaction on metals were 26% off, mostly too low, which misses (rev-vdW-DF2 was 26% off, mostly too low, and misses). The 14 free-energy barriers to a layer's decomposition on metals were 51% off, mostly too high, which misses, and is no better than guessing one value for all (rev-vdW-DF2 was 50% off, and misses). The worst was four times too high, in a perfect layer that left its fragments no free site, and 3 more layers gave no value. The 10 chances that a precursor reacts at a collision were 4.2 decades off, too high in 8, which misses, and is no better than guessing one value for all (rev-vdW-DF2 was 4.0 decades off, too high in 8, and misses). About half of those references are our estimates from the dose that saturates a face, whereas the calculation is for its best site. The 12 chances that H₂ or CH₄ reacts at a collision with a metal were 1.6 decades off, too high in 12, which passes (rev-vdW-DF2 was 1.0 decades off, too high in 10, and passes). The 43 full layers' densities were 27% off, which misses. On metals the outcome was right for 42 of 43 molecules that react on heating, and 18 of 27 that leave whole, which misses. Another 5 of its slowest cases hadn't ended. No rate was checked for a precursor of Mo, Ru or Hf, on a native oxide, or for any precursor on a layer. The La₂O₃ slab isn't in its lowest form. The values here count from the slab as it was prepared, unless they say otherwise. We didn't test whether a state has taken a lower form.", "definitions": "Energies are electronic ones, in eV, with no zero-point term. A binding energy, a top and a reaction energy count from the surface and the molecule apart, and are negative where they lie lower. A reaction's top is its highest saddle, or what stands in for one, and its products may lie higher still. Its barrier is that top above the whole molecule's bound state, as it's given. No barrier was searched between that state and the gas or a path's start, so the desorption barrier is taken as the binding's size. A reaction's values are those of the site where its path was followed, and its product may lie lower at another. A table of the fastest reaction's rates takes each method's own fastest at each temperature. Where an earlier saddle is given, though, it does lie between the gas and the bound state, and the top is the highest after it. A star marks what is bound to the surface, and ·H a molecule or ligand that has taken up a hydrogen.", "rates": {"about": "Rates are by transition-state theory, from each named method's energies on r²SCAN+rVV10's structures, with a value for each temperature. The spread is the range of the methods' logarithms. rev-vdW-DF2 and optB88-vdW are close kin, so their agreement shows little. Gases are ideal, with their translation, rigid rotation, symmetry number and spin. Calculated vibrations are r²SCAN+rVV10's harmonic ones, of the whole molecule and of the surface's light atoms that it engages. A small imaginary one counts as real, and any under 50 cm⁻¹ is raised to that. Estimated vibrations come from a rule of ours, which turns a gas's rigid motions into soft vibrations and is fitted to calculated ones, so their prefactors are only typical ones. On 919 calculated states, most of them outside that fit, it misses the free energy's thermal part by 12% on average (about 13-fold in a rate at 280 °C), and by far more with bulky ligands, so it's shifted to match a like calculated state where there is one. Every site is taken to cover 0.2 nm², to match the calculated one, to ignore its neighbours and to trap each molecule that strikes it while it's empty. Desorption follows from that by detailed balance. Where an earlier saddle lies between the gas and the bound molecule, desorption has to cross that too. “At once” marks a constant over kT/h, about 10¹³ s⁻¹, where this theory fails and no spread is given. A reaction's rate is how fast an unreacted site is converted for good, if that were its only reaction. A product can fall back until its by-product leaves, or until a further step uses it up, which is assumed to take a second. Only the time that a site spends unreacted is counted, so a rate can exceed that step's. An H atom that splits off an arriving molecule on a metal is assumed not to return. The rate includes the wait for a molecule, so it can't exceed the collisions, and methods that all reach that limit may still differ on the barrier. Tunnelling, other conformers and a weakly bound molecule's free gliding are left out, so the spread isn't the whole error. These are single steps on an ideal face, and not rates of growth.", "celsius": [150, 250, 350], "pressures_Pa": {"precursor": 10}}, "surfaces": {"Cu(111)": {"is": "bare Cu(111)", "work_function_eV": {"r²SCAN+rVV10": 4.93}}, "La₂O₃": {"is": "hydroxylated hexagonal La₂O₃(0001), with 10.0 OH per nm²", "note": "The ending has many forms. This is the lowest that a search found in this cell, and an adsorbate may bring about a lower one.", "slab's_band_edges_from_the_vacuum_eV": {"r²SCAN+rVV10": {"highest_filled": -4.61, "lowest_empty": -0.85}, "HSE06-D3(BJ)": {"highest_filled": -5.22, "lowest_empty": -0.83}}}}, "precursor_on_the_clean_surfaces": {"Cu(111)": {"cell": "0.88 nm², 64 atoms before the gas, 4×4 k-points and 510 eV", "doubts": ["Some of these results are doubtful; see the notes after them."], "whole_molecule": {"held_by": "3 bonds between its N and the face's Cu and 3 bonds between its Hf and the face's Cu", "shortest_distances_Å": {"its N to the face's Cu": 2.24, "its Hf to the face's Cu": 3.09}, "its_most_stretched_bond": "Hf–N, by 4%", "bader_charge_of_the_bound_molecule_e": 0.0, "binding_energy_eV": {"r²SCAN+rVV10": -1.37, "rev-vdW-DF2": -0.8, "optB88-vdW": -1.01, "spread": "0.57 eV (42%)"}, "vibrations": "calculated", "desorption": {"log10_prefactor_per_second_at_250_C": 21.4, "log10_rate_constant_per_second": {"r²SCAN+rVV10": [5.9, 8.9, 10.8], "rev-vdW-DF2": [12.6, "at once", "at once"], "optB88-vdW": [10.1, 12.3, "at once"], "spread": [6.7, null, null]}}}, "fastest_reaction_by_r²SCAN+rVV10_at_250_C": {"equation": "HfCp(NMe₂)₃ → C₁₁H₂₂HfN₃* + H*, by C–H scission", "doubts": ["Some of these results are doubtful; see the notes after them."], "sort": "scission of one of its C–H bonds", "lengths_at_its_top_Å": {"C–H, parting": 1.83}, "bader_charge_of_the_gas's_atoms_at_its_end_e": 0.03, "barrier_eV": {"r²SCAN+rVV10": 0.72, "rev-vdW-DF2": 0.46, "optB88-vdW": 0.47, "spread": "0.26 eV (36%)"}, "top_eV": {"r²SCAN+rVV10": -0.64, "rev-vdW-DF2": -0.34, "optB88-vdW": -0.53, "spread": "0.30 eV (47%)"}, "reaction_energy_eV": {"r²SCAN+rVV10": -0.87, "rev-vdW-DF2": -0.5, "optB88-vdW": -0.7, "spread": "0.37 eV (43%)"}, "vibrations": "calculated", "log10_prefactor_per_second_at_250_C": 15.0, "notes_on_the_results": {"doubts": ["By r²SCAN+rVV10 at 250 °C its H could return within a second, so its rate holds only if that H is carried off."]}}, "log10_rate_of_the_fastest_reaction_per_site_per_second": {"r²SCAN+rVV10": [4.1, 3.9, 3.3], "rev-vdW-DF2": [2.5, 1.6, 0.9], "optB88-vdW": [4.0, 3.3, 2.5], "spread": [1.6, 2.3, 2.4]}, "other_reactions": [{"equation": "HfCp(NMe₂)₃ → Hf(C₅H₅)(NMe₂)₂* + NMe₂*", "doubts": ["Some of these results are doubtful; see the notes after them."], "r²SCAN+rVV10": {"top_eV": -0.77, "reaction_energy_eV": -1.3}, "notes_on_the_results": {"doubts": ["At 250 °C its product mostly falls back.", "On its path the molecule comes near its periodic image, so the values include that contact."]}}, {"equation": "HfCp(NMe₂)₃ → Hf(NMe₂)₃* + C₅H₅*", "doubts": ["Some of these results are doubtful; see the notes after them."], "r²SCAN+rVV10": {"top_eV": -0.23, "reaction_energy_eV": -1.75}, "notes_on_the_results": {"doubts": ["Another proposed path, which might be lower, came to nothing in DFT.", "On its path the molecule comes near its periodic image, so the values include that contact.", "Its reaction energy is that of a lower form of the product, to which no way was calculated."]}}], "notes_on_the_results": {"doubts": ["The bound molecule comes within 2.3 Å of its periodic image, so its energy includes that contact."]}}, "La₂O₃": {"cell": "1.20 nm², 108 atoms before the gas, 1×1 k-points and 540 eV", "doubts": ["Some of these results are doubtful; see the notes after them."], "whole_molecule": {"held_by": "1 bond between its Hf and the face's O and 2 hydrogen bonds between its N and the face's H", "shortest_distances_Å": {"its Hf to the face's O": 2.16, "its N to the face's H": 1.77}, "its_most_stretched_bond": "Hf–N, by 8%", "bader_charge_of_the_bound_molecule_e": -0.05, "binding_energy_eV": {"r²SCAN+rVV10": -1.39, "rev-vdW-DF2": -1.01, "optB88-vdW": -1.37, "HSE06-D3(BJ)": -1.61, "ωB97M-V": -1.41, "spread": "0.60 eV (43%)"}, "vibrations": "calculated", "desorption": {"log10_prefactor_per_second_at_250_C": 21.9, "log10_rate_constant_per_second": {"r²SCAN+rVV10": [7.4, 10.3, 11.8], "rev-vdW-DF2": [11.5, 12.4, 12.9], "optB88-vdW": [7.6, 10.6, 12.4], "HSE06-D3(BJ)": [4.7, 8.2, 10.6], "ωB97M-V": [7.1, 10.1, 11.7], "spread": [6.8, 4.2, 2.3]}}}, "fastest_reaction_by_r²SCAN+rVV10_at_250_C": {"equation": "O–H* + HfCp(NMe₂)₃ → O–Hf(C₅H₅)(NMe₂)₂* + HNMe₂", "doubts": ["Some of these results are doubtful; see the notes after them."], "sort": "exchange of its NMe₂ with the face's O–H", "lengths_at_its_top_Å": {"O–H, parting": 1.15, "H–N, forming": 1.37, "Hf–O, forming": 2.16}, "earlier_saddle_on_the_way_to_the_bound_molecule_eV": {"r²SCAN+rVV10": -1.0, "rev-vdW-DF2": -0.75, "optB88-vdW": -1.09, "HSE06-D3(BJ)": -1.24, "ωB97M-V": -1.03, "spread": "0.49 eV (49%)"}, "barrier_eV": {"r²SCAN+rVV10": 0.29, "rev-vdW-DF2": 0.25, "optB88-vdW": 0.28, "HSE06-D3(BJ)": 0.3, "ωB97M-V": 0.35, "spread": "0.10 eV (34%)"}, "top_eV": {"r²SCAN+rVV10": -1.1, "rev-vdW-DF2": -0.76, "optB88-vdW": -1.09, "HSE06-D3(BJ)": -1.31, "ωB97M-V": -1.06, "spread": "0.55 eV (50%)"}, "reaction_energy_with_the_by_product_in_the_gas_eV": {"r²SCAN+rVV10": -1.76, "rev-vdW-DF2": -1.53, "optB88-vdW": -1.79, "HSE06-D3(BJ)": -2.04, "ωB97M-V": -1.79, "spread": "0.51 eV (29%)"}, "desorption_barrier_of_the_by_product_eV": {"r²SCAN+rVV10": 0.71, "rev-vdW-DF2": 0.65, "optB88-vdW": 0.82, "HSE06-D3(BJ)": 0.78, "ωB97M-V": 0.73, "spread": "0.17 eV (24%)"}, "vibrations": "calculated", "log10_prefactor_per_second_at_250_C": 13.5, "notes_on_the_results": {"doubts": ["Its path starts from a form in which the molecule has made an adduct. The one way there that DFT traced has a saddle above the rest of its path, at about -1.00 eV in r²SCAN+rVV10. The bound molecule lies behind that too, so it counts in the rate from the gas, but not in the barrier from there. Another way might be lower."]}}, "log10_rate_of_the_fastest_reaction_per_site_per_second": {"r²SCAN+rVV10": [4.1, 4.0, 3.1], "rev-vdW-DF2": [3.3, 1.7, 0.5], "optB88-vdW": [4.1, 4.0, 3.1], "HSE06-D3(BJ)": [4.1, 4.1, 4.0], "ωB97M-V": [4.1, 3.9, 2.9], "spread": [0.8, 2.4, 3.5]}, "other_reactions": [{"equation": "HfCp(NMe₂)₃ → Hf(C₅H₅)(NMe₂)₂* + NMe₂*", "doubts": ["Some of these results are doubtful; see the notes after them."], "r²SCAN+rVV10": {"reaction_energy_eV": -2.06}, "notes_on_the_results": {"doubts": ["No path was found.", "On its path the molecule comes near its periodic image, so the values include that contact."]}}, {"equation": "O–H* + HfCp(NMe₂)₃ → O–Hf(NMe₂)₃* + CpH", "r²SCAN+rVV10": {"top_eV": -0.67, "reaction_energy_with_the_by_product_in_the_gas_eV": -0.76}, "notes_on_the_results": {"doubts": ["A path with a saddle 0.52 eV lower was passed over, for its poorer product or its other stages."]}}], "notes_on_the_results": {"doubts": ["The face has rearranged under the bound molecule, in that 1 of its La–O bonds parted. The binding includes that, and no barrier to it was searched for."]}}}, "comparison": {"about": "These are calculated steps on ideal slabs, and no forecast of whether or where a film grows, even where the methods agree. A rule that we built on such steps called 22 of 50 published cases of selective deposition rightly (44%), where always saying “no selectivity” gets 25. What follows comes from the same states as the rates above. The precursor's uptake is how often an empty site gains it for at least a second. Where the bound molecule stays that long, every collision is assumed to count, less any that a calculated saddle before that state turns back. Otherwise it's the collisions times the chance of its likeliest reaction that leaves its central atom there. It has a range where a product can fall back or carry that atom off, or where the whole molecule, if it ignored its neighbours, would fill most sites but leaves within a second, as the further step that uses that state up takes a second or no time. Where r²SCAN+rVV10 has a by-product leave within that second, its calculated exit is the further step, and gives no range.", "log10_of_the_precursor's_uptake_on_Cu(111)_over_that_on_La₂O₃": {"r²SCAN+rVV10": [0.0, -0.1, 0.2], "rev-vdW-DF2": [-0.8, -0.1, 0.4], "optB88-vdW": [-0.1, -0.7, -0.7], "spread": [0.8, 0.6, 1.1]}, "at_250_C": "By r²SCAN+rVV10, on Cu(111) the precursor is taken up by reacting (HfCp(NMe₂)₃ → C₁₁H₂₂HfN₃* + H*, by C–H scission), at about 10^4 s⁻¹. On Cu(111) that holds only if the H that it loses doesn't return, which is unlikely unless it reacts further, as the step is uphill in free energy even with that H gone as H₂. On La₂O₃ the precursor is taken up by reacting (O–H* + HfCp(NMe₂)₃ → O–Hf(C₅H₅)(NMe₂)₂* + HNMe₂), at about 10^4 s⁻¹. Its calculated uptake is within tenfold on the two by all 3 methods. It's over 1 s⁻¹ on both by all 3 methods."}, "run_times": {"about": "Measured hours of all the calculations that this pair draws on, most of which other records share. A card is a GPU.", "programs": ["dft", "dft", "PET-MAD-S 1.6.0", "dft-python", "simple-dftd3 1.7"], "r²SCAN+rVV10": {"core_hours": 1199.66}, "rev-vdW-DF2": {"core_hours": 57.14}, "optB88-vdW": {"core_hours": 48.29}, "HSE06-D3(BJ)": {"core_hours": 53.44}, "ωB97M-V": {"core_hours": 183.36, "card_hours": 0.01}, "searches, and other runs": {"core_hours": 300.12, "card_hours": 0.13}}}